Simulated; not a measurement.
{"series": "A molecule parts over two of the surface's atoms (the etchant: HF; the proton's relay: none; the cation's halogens: F; the atoms to which its halves are drawn: a cation and O)", "what_changes": "the surface and its site", "about": "These values are gathered from the members' own records, and the series may have further members that aren't given here. A pair of members is compared in the methods that have both. The methods disagree on it if two put it in opposite orders, each by more than any stated margin, and it's otherwise too close to tell if one is within that margin. Signs are counted likewise. A percentage is null where the mean size is within the margin. Agreement between methods doesn't show that they're right.", "quantities": [{"quantity": "the barrier from the lowest earlier minimum on the surface to the saddle, in eV", "methods_and_checks": ["Plane-wave PAW DFT on slabs in the DFT code, with no zero-point terms. A learned potential proposed the structures, r²SCAN+rVV10 converged them, and any other method is a single point on those. This sort of step hasn't been checked against measurements. Where 17 saddles from the same search were set against experiments, mostly for small molecules on silicon and metals, r²SCAN+rVV10's energy from the gas was off by 0.38 eV on average (70% of their mean size), and too low in 16. RPBE has no dispersion term, so can put a state that dispersion binds, as it does a large adsorbed molecule, far too high. The methods' agreement is therefore also counted without it."], "members": [{"member": "fluorinated anatase TiO₂(001), with 4.7 terminal F per nm²; site 1, Ti and O", "note": "Its own record lists a doubt. Its path starts after some of the surface's atoms have changed their bonds, whose barrier wasn't calculated.", "r²SCAN+rVV10": 0.36, "HSE06-D3(BJ)": 0.29, "rev-vdW-DF2": 0.31, "RPBE": 0.16, "ωB97M-V": 0.39}, {"member": "fluorinated rutile TiO₂(110), with 5.2 terminal F and 5.2 bridging F per nm²; site 1, Ti and O", "note": "Its own record lists a doubt. Its path leads to *TiF–F + H (on 1 O), in a form 0.55 eV above the lowest product found in r²SCAN+rVV10. The barrier to that one wasn't calculated.", "r²SCAN+rVV10": 1.16, "HSE06-D3(BJ)": 1.37, "rev-vdW-DF2": 1.13, "RPBE": 1.19, "ωB97M-V": 1.34}], "agreement": {"margin": 0.03, "all methods but RPBE": {"on_each_member's_sign": {"agree": 2, "disagree": 0}, "on_each_pair's_order": {"agree": 1, "disagree": 0}}, "all methods": {"on_each_member's_sign": {"agree": 2, "disagree": 0}, "on_each_pair's_order": {"agree": 1, "disagree": 0}}, "HSE06-D3(BJ) against r²SCAN+rVV10": {"on_each_member's_sign": {"agree": 2, "disagree": 0}, "on_each_pair's_order": {"agree": 1, "disagree": 0}, "mean_difference": 0.07, "mean_absolute_difference_as_percent_of_the_mean_size": 18.4, "mean_absolute_difference_in_changes_between_members_as_percent_of_their_mean_size": 35.0}, "rev-vdW-DF2 against r²SCAN+rVV10": {"on_each_member's_sign": {"agree": 2, "disagree": 0}, "on_each_pair's_order": {"agree": 1, "disagree": 0}, "mean_difference": -0.04, "mean_absolute_difference_as_percent_of_the_mean_size": 5.3, "mean_absolute_difference_in_changes_between_members_as_percent_of_their_mean_size": 2.5}, "ωB97M-V against r²SCAN+rVV10": {"on_each_member's_sign": {"agree": 2, "disagree": 0}, "on_each_pair's_order": {"agree": 1, "disagree": 0}, "mean_difference": 0.105, "mean_absolute_difference_as_percent_of_the_mean_size": 13.8, "mean_absolute_difference_in_changes_between_members_as_percent_of_their_mean_size": 18.8}, "RPBE against r²SCAN+rVV10": {"on_each_member's_sign": {"agree": 2, "disagree": 0}, "on_each_pair's_order": {"agree": 1, "disagree": 0}, "mean_difference": -0.085, "mean_absolute_difference_as_percent_of_the_mean_size": 15.1, "mean_absolute_difference_in_changes_between_members_as_percent_of_their_mean_size": 28.8}}}, {"quantity": "the largest rise on the whole way from the reactants to the products, any desorption included, in eV", "methods_and_checks": ["Plane-wave PAW DFT on slabs in the DFT code, with no zero-point terms. A learned potential proposed the structures, r²SCAN+rVV10 converged them, and any other method is a single point on those. This sort of step hasn't been checked against measurements. Where 17 saddles from the same search were set against experiments, mostly for small molecules on silicon and metals, r²SCAN+rVV10's energy from the gas was off by 0.38 eV on average (70% of their mean size), and too low in 16. RPBE has no dispersion term, so can put a state that dispersion binds, as it does a large adsorbed molecule, far too high. The methods' agreement is therefore also counted without it."], "members": [{"member": "fluorinated anatase TiO₂(001), with 4.7 terminal F per nm²; site 1, Ti and O", "note": "Its own record lists a doubt. Its path starts after some of the surface's atoms have changed their bonds, whose barrier wasn't calculated.", "r²SCAN+rVV10": 0.36, "HSE06-D3(BJ)": 0.29, "rev-vdW-DF2": 0.31, "RPBE": 0.36, "ωB97M-V": 0.39}, {"member": "fluorinated rutile TiO₂(110), with 5.2 terminal F and 5.2 bridging F per nm²; site 1, Ti and O", "note": "Its own record lists a doubt. Its path leads to *TiF–F + H (on 1 O), in a form 0.55 eV above the lowest product found in r²SCAN+rVV10. The barrier to that one wasn't calculated.", "r²SCAN+rVV10": 1.16, "HSE06-D3(BJ)": 1.37, "rev-vdW-DF2": 1.13, "RPBE": 1.23, "ωB97M-V": 1.34}], "agreement": {"margin": 0.03, "all methods but RPBE": {"on_each_member's_sign": {"agree": 2, "disagree": 0}, "on_each_pair's_order": {"agree": 1, "disagree": 0}}, "all methods": {"on_each_member's_sign": {"agree": 2, "disagree": 0}, "on_each_pair's_order": {"agree": 1, "disagree": 0}}, "HSE06-D3(BJ) against r²SCAN+rVV10": {"on_each_member's_sign": {"agree": 2, "disagree": 0}, "on_each_pair's_order": {"agree": 1, "disagree": 0}, "mean_difference": 0.07, "mean_absolute_difference_as_percent_of_the_mean_size": 18.4, "mean_absolute_difference_in_changes_between_members_as_percent_of_their_mean_size": 35.0}, "rev-vdW-DF2 against r²SCAN+rVV10": {"on_each_member's_sign": {"agree": 2, "disagree": 0}, "on_each_pair's_order": {"agree": 1, "disagree": 0}, "mean_difference": -0.04, "mean_absolute_difference_as_percent_of_the_mean_size": 5.3, "mean_absolute_difference_in_changes_between_members_as_percent_of_their_mean_size": 2.5}, "ωB97M-V against r²SCAN+rVV10": {"on_each_member's_sign": {"agree": 2, "disagree": 0}, "on_each_pair's_order": {"agree": 1, "disagree": 0}, "mean_difference": 0.105, "mean_absolute_difference_as_percent_of_the_mean_size": 13.8, "mean_absolute_difference_in_changes_between_members_as_percent_of_their_mean_size": 18.8}, "RPBE against r²SCAN+rVV10": {"on_each_member's_sign": {"agree": 2, "disagree": 0}, "on_each_pair's_order": {"agree": 1, "disagree": 0}, "mean_difference": 0.035, "mean_absolute_difference_as_percent_of_the_mean_size": 4.6, "mean_absolute_difference_in_changes_between_members_as_percent_of_their_mean_size": 8.8}}}, {"quantity": "the saddle's energy from the gas, in eV", "methods_and_checks": ["Plane-wave PAW DFT on slabs in the DFT code, with no zero-point terms. A learned potential proposed the structures, r²SCAN+rVV10 converged them, and any other method is a single point on those. This sort of step hasn't been checked against measurements. Where 17 saddles from the same search were set against experiments, mostly for small molecules on silicon and metals, r²SCAN+rVV10's energy from the gas was off by 0.38 eV on average (70% of their mean size), and too low in 16. RPBE has no dispersion term, so can put a state that dispersion binds, as it does a large adsorbed molecule, far too high. The methods' agreement is therefore also counted without it."], "members": [{"member": "fluorinated anatase TiO₂(001), with 4.7 terminal F per nm²; site 1, Ti and O", "note": "Its own record lists a doubt. Its path starts after some of the surface's atoms have changed their bonds, whose barrier wasn't calculated.", "r²SCAN+rVV10": -0.3, "HSE06-D3(BJ)": -0.06, "rev-vdW-DF2": -0.15, "RPBE": 0.36, "ωB97M-V": -0.15}, {"member": "fluorinated rutile TiO₂(110), with 5.2 terminal F and 5.2 bridging F per nm²; site 1, Ti and O", "note": "Its own record lists a doubt. Its path leads to *TiF–F + H (on 1 O), in a form 0.55 eV above the lowest product found in r²SCAN+rVV10. The barrier to that one wasn't calculated.", "r²SCAN+rVV10": 0.86, "HSE06-D3(BJ)": 1.13, "rev-vdW-DF2": 0.93, "RPBE": 1.23, "ωB97M-V": 1.08}], "agreement": {"margin": 0.03, "all methods but RPBE": {"on_each_member's_sign": {"agree": 2, "disagree": 0}, "on_each_pair's_order": {"agree": 1, "disagree": 0}}, "all methods": {"on_each_member's_sign": {"agree": 1, "disagree": 1}, "on_each_pair's_order": {"agree": 1, "disagree": 0}}, "HSE06-D3(BJ) against r²SCAN+rVV10": {"on_each_member's_sign": {"agree": 2, "disagree": 0}, "on_each_pair's_order": {"agree": 1, "disagree": 0}, "mean_difference": 0.255, "mean_absolute_difference_as_percent_of_the_mean_size": 44.0, "mean_absolute_difference_in_changes_between_members_as_percent_of_their_mean_size": 2.6}, "rev-vdW-DF2 against r²SCAN+rVV10": {"on_each_member's_sign": {"agree": 2, "disagree": 0}, "on_each_pair's_order": {"agree": 1, "disagree": 0}, "mean_difference": 0.11, "mean_absolute_difference_as_percent_of_the_mean_size": 19.0, "mean_absolute_difference_in_changes_between_members_as_percent_of_their_mean_size": 6.9}, "ωB97M-V against r²SCAN+rVV10": {"on_each_member's_sign": {"agree": 2, "disagree": 0}, "on_each_pair's_order": {"agree": 1, "disagree": 0}, "mean_difference": 0.185, "mean_absolute_difference_as_percent_of_the_mean_size": 31.9, "mean_absolute_difference_in_changes_between_members_as_percent_of_their_mean_size": 6.0}, "RPBE against r²SCAN+rVV10": {"on_each_member's_sign": {"agree": 1, "disagree": 1}, "on_each_pair's_order": {"agree": 1, "disagree": 0}, "mean_difference": 0.515, "mean_absolute_difference_as_percent_of_the_mean_size": 88.8, "mean_absolute_difference_in_changes_between_members_as_percent_of_their_mean_size": 25.0}}}, {"quantity": "the adsorption energy, in eV", "methods_and_checks": ["Plane-wave PAW DFT on slabs in the DFT code, with no zero-point terms. A learned potential proposed the structures, r²SCAN+rVV10 converged them, and any other method is a single point on those. This sort of step hasn't been checked against measurements. Where 17 saddles from the same search were set against experiments, mostly for small molecules on silicon and metals, r²SCAN+rVV10's energy from the gas was off by 0.38 eV on average (70% of their mean size), and too low in 16. RPBE has no dispersion term, so can put a state that dispersion binds, as it does a large adsorbed molecule, far too high. The methods' agreement is therefore also counted without it."], "members": [{"member": "fluorinated anatase TiO₂(001), with 4.7 terminal F per nm²; site 1, Ti and O", "note": "Its own record lists a doubt. Its path starts after some of the surface's atoms have changed their bonds, whose barrier wasn't calculated.", "r²SCAN+rVV10": -0.66, "HSE06-D3(BJ)": -0.35, "rev-vdW-DF2": -0.46, "RPBE": 0.2, "ωB97M-V": -0.54}, {"member": "fluorinated rutile TiO₂(110), with 5.2 terminal F and 5.2 bridging F per nm²; site 1, Ti and O", "note": "Its own record lists a doubt.", "r²SCAN+rVV10": -0.3, "HSE06-D3(BJ)": -0.24, "rev-vdW-DF2": -0.2, "RPBE": 0.04, "ωB97M-V": -0.26}], "agreement": {"margin": 0.03, "all methods but RPBE": {"on_each_member's_sign": {"agree": 2, "disagree": 0}, "on_each_pair's_order": {"agree": 1, "disagree": 0}}, "all methods": {"on_each_member's_sign": {"agree": 0, "disagree": 2}, "on_each_pair's_order": {"agree": 0, "disagree": 1}}, "HSE06-D3(BJ) against r²SCAN+rVV10": {"on_each_member's_sign": {"agree": 2, "disagree": 0}, "on_each_pair's_order": {"agree": 1, "disagree": 0}, "mean_difference": 0.185, "mean_absolute_difference_as_percent_of_the_mean_size": 38.5, "mean_absolute_difference_in_changes_between_members_as_percent_of_their_mean_size": 69.4}, "rev-vdW-DF2 against r²SCAN+rVV10": {"on_each_member's_sign": {"agree": 2, "disagree": 0}, "on_each_pair's_order": {"agree": 1, "disagree": 0}, "mean_difference": 0.15, "mean_absolute_difference_as_percent_of_the_mean_size": 31.2, "mean_absolute_difference_in_changes_between_members_as_percent_of_their_mean_size": 27.8}, "ωB97M-V against r²SCAN+rVV10": {"on_each_member's_sign": {"agree": 2, "disagree": 0}, "on_each_pair's_order": {"agree": 1, "disagree": 0}, "mean_difference": 0.08, "mean_absolute_difference_as_percent_of_the_mean_size": 16.7, "mean_absolute_difference_in_changes_between_members_as_percent_of_their_mean_size": 22.2}, "RPBE against r²SCAN+rVV10": {"on_each_member's_sign": {"agree": 0, "disagree": 2}, "on_each_pair's_order": {"agree": 0, "disagree": 1}, "mean_difference": 0.6, "mean_absolute_difference_as_percent_of_the_mean_size": 125.0, "mean_absolute_difference_in_changes_between_members_as_percent_of_their_mean_size": 144.4}}}, {"quantity": "the reaction energy, in eV", "methods_and_checks": ["Plane-wave PAW DFT on slabs in the DFT code, with no zero-point terms. A learned potential proposed the structures, r²SCAN+rVV10 converged them, and any other method is a single point on those. This sort of step hasn't been checked against measurements. Where 17 saddles from the same search were set against experiments, mostly for small molecules on silicon and metals, r²SCAN+rVV10's energy from the gas was off by 0.38 eV on average (70% of their mean size), and too low in 16. RPBE has no dispersion term, so can put a state that dispersion binds, as it does a large adsorbed molecule, far too high. The methods' agreement is therefore also counted without it."], "members": [{"member": "fluorinated anatase TiO₂(001), with 4.7 terminal F per nm²; site 1, Ti and O", "note": "Its own record lists a doubt. Its path starts after some of the surface's atoms have changed their bonds, whose barrier wasn't calculated. Its path ends as *TiF–F + H (on 1 O).", "r²SCAN+rVV10": -1.06, "HSE06-D3(BJ)": -0.8, "rev-vdW-DF2": -0.82, "RPBE": -0.31, "ωB97M-V": -1.0}, {"member": "fluorinated rutile TiO₂(110), with 5.2 terminal F and 5.2 bridging F per nm²; site 1, Ti and O", "note": "Its own record lists a doubt. Its path ends as *TiF–F + H (on 1 O). It's to the lowest product found, which is at another bond or site than the path. The path's own is +0.62 eV in r²SCAN+rVV10. The lowest product also has Ti97–F124 and Ti97–F129 formed, and O85–Ti97, Ti97–O109 and Ti97–O114 parted, which its energy includes. In the lowest product H134 lies 2.8 Å under Ti97, where it may not get directly from the gas. ", "r²SCAN+rVV10": 0.07, "HSE06-D3(BJ)": 0.33, "rev-vdW-DF2": 0.07, "RPBE": 0.0, "ωB97M-V": 0.15}], "agreement": {"margin": 0.03, "all methods but RPBE": {"on_each_member's_sign": {"agree": 2, "disagree": 0}, "on_each_pair's_order": {"agree": 1, "disagree": 0}}, "all methods": {"on_each_member's_sign": {"agree": 1, "disagree": 0, "too_close_to_tell": 1}, "on_each_pair's_order": {"agree": 1, "disagree": 0}}, "HSE06-D3(BJ) against r²SCAN+rVV10": {"on_each_member's_sign": {"agree": 2, "disagree": 0}, "on_each_pair's_order": {"agree": 1, "disagree": 0}, "mean_difference": 0.26, "mean_absolute_difference_as_percent_of_the_mean_size": 46.0, "mean_absolute_difference_in_changes_between_members_as_percent_of_their_mean_size": 0.0}, "rev-vdW-DF2 against r²SCAN+rVV10": {"on_each_member's_sign": {"agree": 2, "disagree": 0}, "on_each_pair's_order": {"agree": 1, "disagree": 0}, "mean_difference": 0.12, "mean_absolute_difference_as_percent_of_the_mean_size": 21.2, "mean_absolute_difference_in_changes_between_members_as_percent_of_their_mean_size": 21.2}, "ωB97M-V against r²SCAN+rVV10": {"on_each_member's_sign": {"agree": 2, "disagree": 0}, "on_each_pair's_order": {"agree": 1, "disagree": 0}, "mean_difference": 0.07, "mean_absolute_difference_as_percent_of_the_mean_size": 12.4, "mean_absolute_difference_in_changes_between_members_as_percent_of_their_mean_size": 1.8}, "RPBE against r²SCAN+rVV10": {"on_each_member's_sign": {"agree": 1, "disagree": 0, "too_close_to_tell": 1}, "on_each_pair's_order": {"agree": 1, "disagree": 0}, "mean_difference": 0.34, "mean_absolute_difference_as_percent_of_the_mean_size": 72.6, "mean_absolute_difference_in_changes_between_members_as_percent_of_their_mean_size": 72.6}}}]}